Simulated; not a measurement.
{"material": "amorphous Sn₆₇Zr₂₀Ga₈W₅ oxide", "family": "amorphous oxide semiconductors", "design": {"base": "Sn", "second": "Ga", "second_percent": 8, "third": "Zr", "third_percent": 20, "fourth": "W", "fourth_percent": 5}, "nominal_atomic_percent": {"Ga": 2.66, "O": 66.78, "Sn": 22.26, "W": 1.66, "Zr": 6.64}, "method": "One cell of this glass, which learned potentials quenched from the melt and DFT then relaxed. One cell's values scatter about the glass's. Springs kept the hot anions from pairing. So fast a quench leaves more disorder than a real glass has, and the composition may really crystallise or unmix. VASP then calculated the cells in r²SCAN+rVV10 at one k-point, without spin. A cell counts as relaxed if no force is over 0.15 eV/Å. A learned potential proposes how the ions follow a strain or a field, and directions in which it slides are pinned. That can leave one cell's modulus a fifth too high. The moduli are Voigt's averages, an upper bound. Neighbours are counted within 1.32 times the cation's usual distance to its three nearest anions, and their means are over the cations. The mean bond length averages each kind of bond's median. The formation energy is from the elements' crystals and molecules, whose runs had their own cutoff and k-meshes, with no correction. The electrons' responses are plain r²SCAN's. ε∞ is from our DFT code, by perturbation theory on a 3×3×3 mesh, with the cells as VASP had relaxed them. The ions' part of κ is VASP's, with Born charges from a finite field at one k-point. The spectrum is VASP's, of independent electrons on a 3×3×3 mesh, with the empty bands raised by HSE06's shift. Tauc's line is fitted where α is 30,000 to 200,000 per cm, and no gap is given where it ends well below the cells' lowest transitions. The index is at 633 nm, from our DFT code's ε∞, with that spectrum's dispersion.", "check_against_measurements": {"summary": "Against measurements on dense films and bulk glasses of oxides and oxynitrides, this method's mean error, and its root-mean-square error in a change, were: density 1% low and 5% (45 cases); Young's modulus 18% low and 21% (29 cases); index 1% high and 3% (34 cases); dielectric constant κ 3% low and 37% (76 cases); Tauc gap 13% low and 23% (31 cases, and 1 with no value). Over amorphous materials of all sorts, they were 1% high and 2% for 50 bond lengths, and 1% high and 13% for 53 coordination numbers. No formation energy or thermal conductivity was compared. Those cases had ε∞ from VASP's finite field at one k-point, so the index and κ with our DFT code's ε∞ haven't been compared with measurements.", "properties": {"density": {"bar": "met", "least_change_taken_as_resolved": "12%"}, "Young's modulus": {"bar": "missed, with an error in a change of 21% (23% among films), against a bar of 11% and 64% for predicting no change", "least_change_taken_as_resolved": "26%"}, "refractive index": {"bar": "missed, with an error in a change of 4.1% among films, against a bar of 3.5% and 19% for predicting no change", "least_change_taken_as_resolved": "7%"}, "dielectric constant κ": {"bar": "missed, with an error in a change of 37% (45% among films), against a bar of 15% and 90% for predicting no change", "least_change_taken_as_resolved": "57%"}, "mean bond length": {"bar": "missed, with an error in a change of 2.7% among films, against a bar of 2% and 22% for predicting no change", "least_change_taken_as_resolved": "4%"}, "mean coordination number": {"bar": "missed, with an error in a change of 13% (15% among films), against a bar of 10% and 69% for predicting no change", "least_change_taken_as_resolved": "17%"}}}, "atoms_in_the_cell": {"Ga": 2, "O": 67, "Sn": 22, "W": 2, "Zr": 7}, "density_g_per_cm3": 6.301, "mean_coordination": 5.879, "mean_bond_length_angstrom": 2.063, "formation_energy_ev_per_atom": -2.176, "static_dielectric_constant": 15.393, "refractive_index": 2.121, "tauc_gap_ev": 3.275, "electronic_dielectric_constant": 4.317, "hse06_gap_between_levels_at_gamma_ev": 2.986, "failures": ["It gave no elastic constants. They came out unstable, which this method's noise can cause."], "structure_from_the_learned_potential": {"cubic_cell_side_angstrom": 10.843, "positions_angstrom": {"Ga": [[5.495, 0.325, 3.123], [9.636, 7.193, 5.532]], "O": [[5.234, 9.31, 3.228], [0.552, 7.929, 8.426], [0.774, 6.222, 0.99], [0.486, 2.646, 0.515], [2.635, 5.163, 2.886], [3.558, 3.538, 4.628], [4.599, 1.563, 2.066], [9.723, 5.974, 6.849], [3.956, 1.739, 10.124], [10.039, 0.892, 8.923], [2.093, 7.324, 4.847], [9.217, 1.201, 1.435], [10.752, 0.587, 5.603], [0.831, 4.762, 5.479], [7.508, 6.133, 9.275], [2.48, 9.881, 5.375], [6.75, 6.041, 1.167], [4.047, 7.265, 2.244], [10.165, 9.306, 1.17], [4.413, 8.298, 5.444], [7.726, 2.826, 8.193], [2.308, 6.267, 7.249], [1.392, 8.199, 2.422], [8.833, 8.543, 9.907], [1.71, 2.262, 3.039], [4.289, 10.198, 10.383], [9.726, 2.37, 3.864], [9.814, 6.386, 3.873], [3.435, 9.217, 8.009], [5.287, 7.238, 8.07], [7.947, 8.277, 1.832], [4.236, 0.857, 7.531], [6.149, 8.118, 10.826], [9.258, 6.398, 0.656], [1.336, 10.247, 10.37], [6.773, 0.251, 9.499], [10.792, 8.595, 5.811], [7.722, 4.052, 3.546], [1.86, 1.924, 8.856], [8.143, 8.217, 5.668], [2.115, 1.779, 5.978], [2.714, 10.385, 2.838], [0.299, 0.415, 2.724], [9.34, 9.56, 3.714], [8.752, 3.795, 5.789], [6.546, 10.675, 1.417], [9.778, 4.997, 9.17], [1.241, 10.403, 7.8], [8.081, 0.816, 6.188], [6.039, 2.998, 5.548], [6.24, 9.502, 6.898], [4.446, 5.664, 5.731], [8.887, 3.742, 0.886], [5.311, 4.276, 2.765], [3.11, 7.548, 10.49], [6.851, 5.598, 6.525], [1.425, 4.687, 9.611], [10.788, 4.116, 2.492], [3.0, 3.947, 0.799], [4.115, 5.167, 9.73], [4.608, 0.706, 4.849], [10.734, 3.323, 7.447], [6.251, 2.949, 0.212], [9.012, 9.842, 7.677], [6.372, 6.764, 4.099], [7.282, 0.786, 3.587], [3.701, 3.661, 7.61]], "Sn": [[4.109, 2.328, 6.121], [1.624, 0.647, 4.369], [7.038, 4.077, 1.563], [9.246, 10.014, 5.665], [8.41, 10.335, 2.139], [0.562, 1.488, 7.368], [3.512, 3.225, 2.588], [7.838, 2.248, 4.811], [4.47, 10.122, 6.319], [6.05, 4.834, 4.636], [6.042, 7.653, 2.299], [2.596, 5.398, 4.835], [4.176, 5.613, 7.793], [4.587, 8.409, 9.575], [10.52, 9.627, 9.044], [3.246, 8.556, 3.69], [10.037, 4.377, 4.339], [1.251, 9.957, 1.47], [2.91, 0.21, 9.121], [3.037, 3.425, 9.678], [5.659, 1.063, 0.099], [8.092, 0.859, 8.251]], "W": [[7.827, 7.237, 10.596], [10.615, 2.202, 2.093]], "Zr": [[10.522, 4.644, 0.156], [8.295, 4.598, 7.711], [10.282, 7.471, 2.115], [0.528, 5.14, 7.786], [6.263, 7.63, 6.126], [1.721, 8.36, 6.822], [2.802, 6.067, 0.914]]}}, "structure_relaxed_by_dft": {"cubic_cell_side_angstrom": 10.837, "positions_angstrom": {"Ga": [[5.512, 0.316, 3.137], [9.667, 7.2, 5.507]], "O": [[5.273, 9.287, 3.227], [0.577, 7.924, 8.439], [0.719, 6.177, 0.996], [0.467, 2.616, 0.544], [2.542, 5.14, 2.914], [3.545, 3.521, 4.624], [4.585, 1.559, 2.105], [9.714, 5.973, 6.817], [3.872, 1.747, 10.176], [10.023, 0.894, 8.951], [2.104, 7.321, 4.859], [9.24, 1.242, 1.541], [10.777, 0.545, 5.61], [0.816, 4.742, 5.461], [7.494, 6.147, 9.251], [2.505, 9.855, 5.403], [6.732, 6.065, 1.159], [4.076, 7.192, 2.333], [10.2, 9.308, 1.15], [4.452, 8.289, 5.45], [7.709, 2.817, 8.174], [2.345, 6.218, 7.22], [1.458, 8.114, 2.369], [8.803, 8.576, 9.897], [1.726, 2.244, 3.045], [4.275, 10.213, 10.372], [9.812, 2.348, 3.945], [9.822, 6.38, 3.844], [3.419, 9.21, 8.017], [5.268, 7.282, 8.069], [7.95, 8.284, 1.818], [4.239, 0.86, 7.547], [6.119, 8.133, 10.827], [9.233, 6.432, 0.635], [1.353, 10.287, 10.375], [6.748, 0.268, 9.497], [10.813, 8.603, 5.808], [7.72, 3.989, 3.453], [1.866, 1.974, 8.802], [8.16, 8.21, 5.673], [2.126, 1.775, 5.974], [2.762, 10.331, 2.852], [0.36, 0.326, 2.763], [9.341, 9.525, 3.706], [8.656, 3.872, 5.732], [6.566, 10.718, 1.419], [9.782, 5.072, 9.117], [1.235, 10.41, 7.809], [8.129, 0.848, 6.192], [6.04, 2.966, 5.485], [6.276, 9.516, 6.895], [4.462, 5.667, 5.668], [8.711, 3.831, 0.576], [5.291, 4.327, 2.763], [3.053, 7.629, 10.596], [6.76, 5.567, 6.605], [1.388, 4.637, 9.572], [10.621, 4.078, 2.424], [2.998, 4.004, 0.804], [4.104, 5.225, 9.684], [4.614, 0.68, 4.863], [10.627, 3.318, 7.396], [6.084, 2.966, 0.206], [9.026, 9.836, 7.67], [6.46, 6.739, 4.117], [7.311, 0.726, 3.629], [3.796, 3.647, 7.601]], "Sn": [[4.124, 2.311, 6.108], [1.649, 0.602, 4.402], [6.985, 4.088, 1.49], [9.246, 10.01, 5.657], [8.421, 10.33, 2.143], [0.538, 1.504, 7.364], [3.527, 3.246, 2.58], [7.863, 2.24, 4.785], [4.489, 10.106, 6.354], [6.079, 4.815, 4.623], [6.064, 7.629, 2.328], [2.592, 5.387, 4.861], [4.269, 5.595, 7.741], [4.536, 8.397, 9.604], [10.516, 9.627, 9.054], [3.288, 8.527, 3.717], [10.013, 4.383, 4.326], [1.32, 9.893, 1.462], [2.885, 0.243, 9.108], [3.054, 3.469, 9.671], [5.605, 1.052, 0.098], [8.086, 0.852, 8.255]], "W": [[7.795, 7.261, 10.577], [10.718, 2.149, 2.164]], "Zr": [[10.448, 4.608, 0.121], [8.286, 4.6, 7.724], [10.265, 7.462, 2.09], [0.53, 5.126, 7.755], [6.294, 7.63, 6.146], [1.737, 8.342, 6.828], [2.735, 6.113, 1.004]]}}, "run_times": ["r²SCAN response to a field in our DFT code, 4 runs (97 to 100 atoms): 28 to 32 s each on one H100."]}